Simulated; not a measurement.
{"formula": "Sr6RhAu2N", "space_group": "P2_1/c", "property": "plasma frequency and Fermi velocity", "method": {"name": "r²SCAN", "program": "The DFT code and BoltzTraP2 26.3.1", "known_error": "In our tests on 28 metals, its plasma frequencies missed the measured ones by 13% in the median and were mostly too high, most of all in the magnets Fe and FeSn, at 1.7 and 2.6 times the measured."}, "notes": ["BoltzTraP2 interpolated the bands from 5526 irreducible k-points. The sums over the Fermi surface are at 300 K, without spin–orbit coupling. The plasma frequency is Drude's, unscreened. All electrons are taken to have one mean free path λ, which isn't calculated. Correlations that make electrons heavier are left out."], "structure": {"cell": {"a": 7.188, "b": 7.926, "c": 12.568, "beta": 123.03}, "sites": [["Sr", "4e", 0.1455, 0.1731, 0.4467], ["Sr", "4e", 0.2784, 0.7037, 0.4415], ["Sr", "4e", 0.3845, 0.0332, 0.2655], ["Rh", "2a", 0, 0, 0], ["Au", "4e", 0.2007, 0.0985, 0.7443], ["N", "2d", 0.5, 0, 0.5]], "relaxed_in": "r²SCAN", "starting_structure": "a calculated one from the Alexandria database"}, "values": {"plasma_frequency_eV": 1.71, "rms_fermi_velocity_1e5_m_per_s": 2.65, "resistivity_times_mean_free_path_1e-16_ohm_m2": 48.2, "lowest_plasma_frequency_eV": 1.62, "highest_plasma_frequency_eV": 1.82, "resistivity_times_mean_free_path_along_best_axis_1e-16_ohm_m2": 42.9, "resistivity_times_mean_free_path_along_worst_axis_1e-16_ohm_m2": 54.9}, "ground_state": {"method": "r²SCAN", "program": "dft", "energy_above_hull_meV_per_atom": 76, "magnetic_order": "none"}, "notes_on_the_results": {"notes": ["The plasma frequency is 1.82 eV along a, 1.68 normal to the ab plane and 1.62 along b, with a root mean square of 1.71. On their own k-mesh, these sums have 0.47 states per eV and atom at the Fermi level.", "The resistivity times λ is 42.9 × 10⁻¹⁶ Ω m² at 6° from a, 48.2 at 6° from the normal to the ab plane and 54.9 along b, with a harmonic mean of 48.2."]}, "run_times": {"this_property": ["r²SCAN single point with band energies, 19 runs (20 atoms, 72 k-points): from 39 s (bands at 44 k-points) to 3.4 min (bands at 750 k-points) on 16 vCPUs, summing to 41 min.", "BoltzTraP2, band interpolation and Boltzmann transport, 5 runs (20 atoms, 8 bands): from 2 s (108 irreducible k-points) to 17 s (1,984 irreducible k-points) on 4 vCPUs (AMD EPYC), summing to 27 s.", "BoltzTraP2, band interpolation and Boltzmann transport (20 atoms, 8 bands, 5,526 irreducible k-points): 75 s on 32 vCPUs (AMD EPYC).", "Together these used 12 vCPU-hours."]}}